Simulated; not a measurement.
{"film": "amorphous In–Si oxide (In:Si = 14:1)", "defect": "an oxygen vacancy", "series": "Oxygen vacancies in amorphous In–Si oxide (In:Si = 14:1), from site to site", "method": "Plane-wave PAW DFT in our DFT code, at the one k-point (¼, ¼, ¼) and at the film's own fixed lattice. r²SCAN found the structures, with the middle of a smooth cutoff at 330 eV in the searches and then at 540 eV. HSE06, DD-PBE0 and HISS are single points at those structures, at 510 eV. DD-PBE0 has 1/ε∞ = 0.252 of exact exchange, by the film's calculated ε∞, and HISS is a double range-separated hybrid. An even number of electrons was relaxed without spin, and then tested for a lower magnetic state in r²SCAN, but in the hybrids only at saddles with a narrow gap. \"HSE06, relaxed\" is no single point, but has each structure converged again in HSE06. At each charge DFT relaxed starting structures about the site, and for a full shell that stayed there a learned potential proposed more. The lowest form at the site was taken, which needn't be the lowest in the cell. Where hops were searched, it then settled, step by step, into any lower minimum that it reaches with its electrons kept, either over less than 0.2 eV or, if that minimum is no hop away, by a way no higher than its lowest hop. Values are for the settled form unless they say otherwise. A vacancy lies at that O site of the perfect film which is left over when all O are matched to those by the least movement, so it can move while trapped electrons stay on some of the same metals. An ionised one often settles at another site, and its main level then includes that move. Annealing, which wasn't done, would let an ionised one find lower sites and the glass close up further about it, and so raise its levels. Where no other start held two electrons, some moved metals or an O by 1 to 3 Å to make room for them, and how fast such a form arises is unknown. A formation energy has the Fermi level at the conduction edge, counts O from ½O₂ and H from ½H₂ at rest, and has Kumagai and Oba's correction for a charge's images. A level (q/q′) is the Fermi level at which those charges tie. Levels are counted from the same method's conduction edge in the perfect cell, with its atoms at rest, so a negative one is in the gap and a positive one in the band. That edge is at Γ, from a 2×2×2 mesh. Electrons that spread over more than a quarter of the atoms are the band's, and give no value. Atoms' shares and charges, lengths and harmonic wavenumbers are r²SCAN's. A free energy adds the ideal gas and three modes for each atom that comes or goes, and no other change in the film's vibrations or edges. To see whether the glass itself had relaxed, each full shell's form was undone, with any missing O put back in the best of up to 25 holes. A form one hop away wasn't, and may include such a gain. It's the end of one of the lowest few hops, and others may end lower. A metal counts as bonded to O and to H within 2.65 and 2.45 Å for In and 2.15 and 1.95 Å for Si. A bond to O is broken or made if it passes that by 0.15 Å on both sides. Coordinates are in Å from the O, the vacant site, the H or the middle of two H.", "film's_making": "The film is modelled by 6 cubic and periodic cells of 152 atoms, with no surface and no hydrogen of their own. They're fully oxidised (In at +3, Si at +4), so no cation dopes them, and they have no carriers. A learned potential cooled each from a melt, at 30 K/ps from 1,900 to 700 K, at no pressure. Its cations began mixed at random, and cells so small can't show whether they would separate. 1 more of this film's cells was dropped for beginning to crystallise. r²SCAN relaxed the cells to zero pressure, though a cube keeps a shear stress, mostly of 1 to 2 GPa, and aged them: it put a vacancy (neutral, and +2) or a proton at each O, or a hydride beside each metal atom, relaxed, undid that and relaxed again, and kept forms that were over 0.04 eV lower with no O–O or metal–metal bond. A wider search can still find lower ones. A sputtered or ALD film isn't made so, and its structure may differ.", "known_errors": "A random sample of defects was repeated, across some tens of amorphous oxides of In or Sn with various other cations. At the same structures, 34 r²SCAN levels differed in VASP by 0.03 eV, and 70 formation energies by 0.05 (root mean squares; 2 and 4% of the gap). From each method's conduction edge, 136 levels lay on average 0.53 eV higher in r²SCAN than in the RPA with G₀W₀'s edge, and 0.38 higher in HSE06 (20 and 14% of G₀W₀'s gap). DD-PBE0's and HISS's differed from the RPA's by 2 and 4% of it (root mean squares), though their gaps are 19 and 23% wider. None of those was a one-electron level, or that of a hydroxyl's own search. The following tests are of the same methods in amorphous In–Ga–Zn oxides, and not in this film. At 34 sites r²SCAN's search was repeated with twice the effort and another seed. Of their 60 forms, 49 kept their energy within 0.05 eV. Seven came out lower, by up to 0.4 eV (about 30% of r²SCAN's gap), and four higher, by up to 0.75. Forms in five compositions were relaxed again in cells eight times as large, in r²SCAN at the lower cutoff and with no new search. Some bare vacancies then gave their electrons to the band, and fell by 0.4 to 1.5 eV (30% of r²SCAN's gap or more), so the small cell can hold forms that a film wouldn't. They were all three neutral ones whose filled level lay within 0.3 eV of the conduction edge, three of 13 from there to 0.7, and seven of nine at +1 within 0.6, but none of 13 deeper forms. With electrons kept at the defect, 39 levels moved by 0.05 eV (root mean square; 4% of that gap), and 81 formation energies by 0.06, but 20 others, in which more than five atoms move over 0.5 Å, by 0.18 (15%). Where the ionised vacancy barely stays at its site, how far it settles depends on the search. ", "lab_check": "Nothing that this method gives for defects in this film has been checked against measurements. Against six measured amorphous oxides with Sn or Mg, HSE06's gaps were on average 31% too narrow, and HISS's and DD-PBE0's 12 and 15% off (root mean squares). What follows is of the same method in oxides of In, Ga and Zn alone. We found no measured thermodynamic level or formation energy of this defect in an amorphous film, so those and their trends with composition are unchecked. In crystalline ZnO, each method makes the vacancy deep, with no stable +1 charge, as is observed. Its filled level's depth there was 32% (1.0 eV) less than its absorption peak's energy in HSE06, which misses our bar of 0.8 eV, and 9 to 11% less in DD-PBE0 and HISS. With no bar set, 53 neutral vacancies' filled levels in amorphous InGaZnO₄ were compared with the mean optical depths of states in two sorts of transistor, which were put down to vacancies only by comparison with DFT. On average HSE06's were 17 and 31% too shallow, DD-PBE0's 36 and 13% too deep, and HISS's within 15%. HSE06's gap of amorphous InGaZnO₄ is 21% under measured ones, and DD-PBE0's and HISS's are 8 to 9% over.", "cell": {"atoms": "In56 Si4 O92", "side_Å": 12.58, "film's_density_g/cm³": 6.66}, "site": "cell 6, site 99 (In3), an O that was chosen at random, apart from its cell's others, but its defect then led to a lower form of the cell, in which it needn't be a typical one", "that_O_in_the_perfect_film": {"its_metals_(and_how_many_O_each_has)": "In at 2.00 Å (5 O), In at 2.04 Å (5 O), In at 2.09 Å (6 O)", "Bader_charge_e": -1.27, "electron's_potential_energy_over_the_mean_at_O_eV": -0.22, "atoms_within_3.5_Å_xyz": "O 0.00 0.00 0.00; In 0.39 1.77 0.85; In -0.59 0.14 -1.95; In 0.81 -1.92 0.07; O 0.02 -1.94 -2.13; O -1.28 -2.59 0.36; O -1.41 2.49 -1.27; O 2.53 1.84 0.04; O -2.66 -0.10 -1.80; O 2.85 -1.52 -0.39; O 1.63 1.16 2.67; O -1.10 2.02 2.42; O 1.76 -2.12 1.95; O -0.53 -1.13 3.23"}, "cell's_gap_eV": {"r²SCAN": 1.06, "HSE06": 2.01, "DD-PBE0": 2.71, "HISS": 2.95, "HSE06, relaxed": 2.09}, "calculated_static_permittivity_in_the_correction": 15.2, "charges": [{"charge": "+2", "starting_structures": "30, of which 5 went to another place or bonding", "film's_change": {"furthest_move": "In by 1.96 Å", "move_over_0.5_Å": "7 In and 5 O", "bonds_broken": "11 In–O", "bonds_made": "10 In–O"}, "atoms_within_3.5_Å_xyz": "In 0.94 -1.94 0.07; In -0.76 0.10 -2.37; O -1.13 -2.31 0.42; O 0.21 -1.78 -2.01; In -1.42 2.37 0.45; O -1.56 2.06 -1.65; O -2.69 -0.38 -1.82; O 2.92 -1.55 -0.43; O 2.84 1.78 -0.21; O 1.63 1.04 2.76; O 1.81 -2.09 1.95; O 0.31 3.37 -0.31; O -1.23 2.03 2.49; O 0.73 1.32 -3.14", "formation_energy_eV": {"r²SCAN": 3.24, "HSE06": 3.27, "DD-PBE0": 3.9, "HISS": 4.27, "HSE06, relaxed": 3.34}, "of_which_the_images'_correction_in_r²SCAN_eV": 0.23, "a_lower_form_one_hop_away": {"hop": "the vacancy moves", "barrier_in_r²SCAN_eV": 0.45, "formation_energy_eV": {"r²SCAN": 1.93, "HSE06": 1.96, "DD-PBE0": 2.59, "HISS": 2.93, "HSE06, relaxed": 2.02}}}, {"charge": "+1", "starting_structures": "5, of which 2 gave electrons to the conduction band", "trapped_electrons": {"of_the_highest_filled_level": "In with 4 O has 20% (and gains 0.45 e), In with 4 O has 11% (and gains 0.26 e)", "closest_of_those_metals": "In–In at 3.01 Å, against 3.38 in the perfect film"}, "film's_change": {"furthest_move": "O by 1.27 Å", "move_over_0.5_Å": "1 O and 1 In", "bonds_broken": "3 In–O", "bonds_made": "4 In–O"}, "trapped_electrons'_Kohn–Sham_level_eV": {"r²SCAN": -1.1, "HSE06": -1.75, "DD-PBE0": -2.43, "HISS": -2.49, "HSE06, relaxed": -1.7}, "formation_energy_eV": {"r²SCAN": 3.64, "HSE06": 3.71, "DD-PBE0": 4.04, "HISS": 4.58, "HSE06, relaxed": 3.71}, "of_which_the_images'_correction_in_r²SCAN_eV": 0.07}, {"charge": "0", "starting_structures": "24, of which 2 gave electrons to the conduction band", "trapped_electrons": {"of_the_highest_filled_level": "In with 4 O has 17% (and gains 0.64 e), In with 4 O has 13% (and gains 0.46 e)", "closest_of_those_metals": "In–In at 2.78 Å, against 3.38 in the perfect film"}, "film's_change": {"furthest_move": "O by 1.21 Å", "move_over_0.5_Å": "1 O and 1 In", "bonds_broken": "2 In–O", "bonds_made": "4 In–O"}, "atoms_within_3.5_Å_xyz": "In -0.45 0.36 -1.60; In 0.40 1.50 0.79; In 0.81 -1.95 0.10; O 0.18 -1.71 -1.93; O -1.30 -2.53 0.33; O -2.52 -0.13 -1.78; O 2.61 1.77 0.07; O -1.54 2.54 -1.34; O 2.85 -1.53 -0.34; O -1.12 1.95 2.38; O 1.62 1.11 2.66; O -0.58 -1.07 3.13; O 1.72 -2.10 1.98", "trapped_electrons'_Kohn–Sham_level_eV": {"r²SCAN": -0.88, "HSE06": -1.51, "DD-PBE0": -2.19, "HISS": -2.15, "HSE06, relaxed": -1.53}, "formation_energy_eV": {"r²SCAN": 2.96, "HSE06": 2.71, "DD-PBE0": 2.72, "HISS": 3.07, "HSE06, relaxed": 2.72}}], "level_(+2/0)_from_the_conduction_edge_eV": {"r²SCAN": -0.14, "HSE06": -0.28, "DD-PBE0": -0.59, "HISS": -0.6, "HSE06, relaxed": -0.31}, "that_level_with_the_lower_forms_one_hop_away_eV": {"r²SCAN": 0.52, "HSE06": 0.37, "DD-PBE0": 0.07, "HISS": 0.07, "HSE06, relaxed": 0.35}, "stable_charge_at_the_conduction_edge,_before_any_hop": {"r²SCAN": "0", "HSE06": "0", "DD-PBE0": "0", "HISS": "0", "HSE06, relaxed": "0"}, "those_methods_agree_on_it": true, "levels_with_every_charge_at_the_chosen_site_eV": {"(+2/+1)": {"r²SCAN": 0.41, "HSE06": 0.44, "DD-PBE0": 0.14, "HISS": 0.31, "HSE06, relaxed": 0.36}, "(+1/0)": {"r²SCAN": -0.69, "HSE06": -1.0, "DD-PBE0": -1.32, "HISS": -1.51, "HSE06, relaxed": -0.99}}, "correlation_energy_U_there,_the_second_electron's_level_less_the_first's_eV": {"r²SCAN": -1.09, "HSE06": -1.44, "DD-PBE0": -1.46, "HISS": -1.82, "HSE06, relaxed": -1.35}, "notes": ["Adding this defect and undoing it lowered the cell by 1.59 eV in r²SCAN, so the search began again from the lower cell, in which the chosen O may have moved, and all values are counted from that.", "At charge +2, the film doesn't go back once the defect is undone, but in r²SCAN stays 0.35 eV over where it began.", "At charge +1, the program warns of unconfirmed_state in r²SCAN, HSE06, DD-PBE0 and relaxed HSE06.", "At charge 0, the film doesn't go back once the defect is undone, but in r²SCAN stays 0.07 eV over where it began.", "In r²SCAN, HSE06, DD-PBE0, HISS and relaxed HSE06, the other charge is the stable one after that hop."], "note_on_the_runs": "A run of rough relaxations has up to four, with the time of all and the steps of the longest.", "run_times": ["rough r²SCAN relaxations of a search, in our DFT code, 91 runs (151 to 152 atoms): 48 to 2,029 s each on 4 vCPUs (AMD EPYC, Intel Xeon).", "relaxations with a learned potential, and not DFT, 5 runs (151 atoms): 5 to 8 s each on one shared H100.", "r²SCAN relaxation and single point, in our DFT code, 8 runs (151 to 152 atoms): 131 to 887 s each on 8 vCPUs (AMD EPYC, Intel Xeon).", "single points in HSE06, DD-PBE0, HISS, with the search for lower states, in our DFT code, 4 runs (151 to 152 atoms): 35 to 165 s each on one H100.", "HSE06 relaxation and single point, in our DFT code, 4 runs (151 to 152 atoms): 21 to 68 s each on one H100.", "the molecule O₂ in each method, in our DFT code (2 atoms): 72 s on one H200.", "r²SCAN force constants by finite differences, in our DFT code (152 atoms): 164 s on 8 vCPUs (AMD EPYC).", "single points in r²SCAN, HSE06, DD-PBE0, HISS, with the search for lower states, in our DFT code (152 atoms): 103 s on one H100.", "single points in HSE06, with the search for lower states, in our DFT code (152 atoms): 35 s on one H100."]}